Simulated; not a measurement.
{"formula": "Pd8CuAl2", "space_group": "C2/m", "property": "optical response and colour of a metal", "method": {"name": "r²SCAN", "program": "dft", "known_error": "In our tests on 21 metals, its reflectance near 633 nm missed the measured one by 4 percentage points in the median, but by 19 to 28 in copper, TiN and AuAl₂, and in an earlier test by 38 in VN."}, "notes": ["The spectrum is that of independent particles, without local fields or spin–orbit coupling. The free electrons' damping isn't calculated, but taken as 0.1 eV. The transitions between bands are smeared by 0.1 eV, and their lifetimes, which would smooth peaks and dips, are left out.", "A reflectance is a flat surface's at normal incidence, and the colour is that of its mirror reflection in daylight. They and ε are means over polarisations. The film is free-standing and has that mean ε, and the sunlight is AM1.5G. The sphere is far smaller than the wavelength, and a value for a range is a mean over photon energy.", "The lowest plasmon is taken as the first energy at which ε₁ rises through zero with an ε₂ under 2, or under 5 if that zero is sharp."], "values": {"unscreened_plasma_energy_of_free_electrons_eV": 4.85, "least_unscreened_plasma_energy_over_polarisations_eV": 4.14, "polarisation_of_plasmon_and_onset": "in the direction in which the crystal conducts best", "lowest_plasmon_eV": null, "interband_onset_eV": null, "reflectance_percent": {"450 nm": 55, "550 nm": 59, "633 nm": 63, "650 nm": 63}, "permittivity_at_633_nm": {"ε1": -8.4, "ε2": 18}, "interband_ε2": {"0.5 eV": 52, "0.75 eV": 47, "1 eV": 43, "1.25 eV": 32, "1.5 eV": 25, "2 eV": 17, "3 eV": 10, "5 eV": 5.0}, "plasmonic_quality_−ε1/ε2_at_633_nm": 0.47, "colour_CIELAB": {"L*": 82, "a*": 1, "b*": 4, "C*": 4}, "sunlight_absorbed_by_an_opaque_piece_percent": 35, "daylight_through_a_10_nm_film_percent": 27, "width_of_hyperbolic_range_eV": 0.0, "absorption_of_a_small_sphere_in_water_um2_per_um3": {"400 to 700 nm": 19, "700 to 1350 nm": 4.5}, "mean_interband_ε2_from_800_to_2500_nm": 39}, "structure": {"cell": {"a": 13.437, "b": 4.046, "c": 6.149, "beta": 108.81}, "sites": [["Pd", "4i", 0.1038, 0, 0.4632], ["Pd", "4i", 0.1759, 0, 0.9285], ["Pd", "4i", 0.3476, 0, 0.7862], ["Pd", "4i", 0.4583, 0, 0.2666], ["Cu", "2a", 0, 0, 0], ["Al", "4i", 0.2815, 0, 0.3437]], "relaxed_in": "r²SCAN", "starting_structure": "a calculated one from the Alexandria database"}, "ground_state": {"method": "r²SCAN", "program": "dft", "energy_above_hull_meV_per_atom": 33, "magnetic_order": "none"}, "notes_on_the_results": {"notes": ["The free electrons' plasma energy is 4.85 eV (5.2 at 32° from c, 5.1 at 13° from a and 4.1 along b). The plasmon is given for light polarised in the direction in which the crystal conducts best. That polarisation's ε₁ first rises through zero at 6.57 eV, but with an ε₂ of 3.4 that is too damped to count as a plasmon. With such a loss a zero counts only if its width is under a fifth of its energy, and this one's width is 4.20 eV. That polarisation has no plasmon up to 24 eV.", "For light polarised in the direction in which the crystal conducts best, the ε₂ of the transitions between bands is already over 1 at 0.3 eV, the lowest energy that is looked at, so no onset is given.", "At 633 nm, depending on the polarisation, the reflectance runs from 61 to 64%, a contrast of 3 points.", "The absorption of a small sphere of it in water has no strong, clear peak between 0.5 and 5 eV, but rises to 82 μm² per μm³ by 5 eV. The sphere's plasmon needs ε₁ near −3.5 and a small ε₂.", "From 6.24 eV to 6.58 eV, ε₁ is negative for one polarisation and positive for another. But to count as hyperbolic it has to be larger in size than ε₂ in both, and no such range is 0.05 eV wide. Within that stretch it comes nearest at 6.47 eV, where ε is −0.19 + 3.3i at 50° from c and 0.22 + 3.9i at 32° from a."]}, "run_times": {"this_property": ["r²SCAN single point with independent-particle optics (11 atoms, 432 k-points, 175 bands, k·p interpolation between the k-points): 3.2 min on 16 vCPUs (AMD EPYC)."]}}